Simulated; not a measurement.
{"formula": "Ba5SnTe6", "space_group": "C2/m", "property": "point defect", "of": {"defect": "interstitial H"}, "method": {"name": "DD-RSH-CAM supercell at one k-point, with the atoms held where r²SCAN+rVV10 left them after a search in PBEsol, and corrected for its size", "program": "VASP 6.6.1, with our DFT code for the band gap and the permittivities, and pydefect 0.10.1 for the correction", "known_error": "Hydrogen's levels were 0.13 eV from measured ones on average in eight semiconductors."}, "notes": ["Charges from +1 to −1 were calculated, in a supercell of 48 atoms whose images lie 12.9 Å apart. There, at one mean-value k-point, away from Γ, VASP relaxed twelve defect structures with PBEsol, and then, with r²SCAN+rVV10, the best at each charge that the defect held. A relaxation stops, often at its first step in the second functional, once it is predicted to gain under 4 meV more in the first or 8 meV in the second, and that gain is counted. One that runs out of steps may have up to 50 meV left. The size correction (after Kumagai and Oba) uses a static permittivity of 24 to 33 by axis.", "VASP then ran DD-RSH-CAM on four of the defect's structures and on the perfect cell, with the atoms held. Those are the states that were stable in r²SCAN or might become so, and the hybrid hasn't tested any other charge. The valence-band top is the perfect cell's highest level, moved by r²SCAN's step from its k-point to the true top, and the gap of 2.5 eV is DD-RSH-CAM's by our DFT code. These values leave out spin–orbit coupling, which narrows the ground state's gap by 0.13 eV. DD-RSH-CAM's share of exact exchange falls from 100% at short range to 15% at long range, which is the inverse of the crystal's electronic permittivity, and is half way between at 0.4 Å.", "Only its likeliest places were calculated, so a lower one may have been missed. Only the nearest neighbours are listed, so longer bonds may be left out.", "The remaining notes are on the crystal's structure and ground state.", "The gap in r²SCAN+rVV10 is typically 20 to 30% too narrow, by our tests.", "With spin–orbit coupling a gap in r²SCAN+rVV10 is usually too narrow, so it needn't be nearer the real one than the gap without."], "values": {"host_band_gap_eV": 2.55, "stable_charges": [1, -1], "transition_levels": [{"charges": "+1/-1", "above_valence_band_eV": 1.32, "below_conduction_band_eV": 1.23}]}, "structure": {"cell": {"a": 8.472, "b": 14.67, "c": 8.472, "beta": 109.51}, "sites": [["Ba", "2a", 0, 0, 0], ["Ba", "4g", 0, 0.3315, 0], ["Ba", "4h", 0, 0.1661, 0.5], ["Sn", "2d", 0, 0.5, 0.5], ["Te", "4i", 0.2618, 0, 0.7429], ["Te", "8j", 0.2403, 0.34, 0.7414]], "relaxed_in": "r²SCAN+rVV10", "starting_structure": "a calculated one from the Alexandria database"}, "ground_state": {"method": "r²SCAN+rVV10", "program": "our DFT code", "energy_above_hull_meV_per_atom": 37, "magnetic_order": "none"}, "notes_on_the_results": {"notes": ["As the Fermi level rises through the gap, the defect's charge goes from +1 to −1. (+1/−1) lies 1.32 eV above the valence-band top and 1.23 eV below the conduction-band bottom. It takes more than one electron at once (negative U), and there the charge 0 lies 0.55 eV higher.", "Counting from the valence-band top, the study from r²SCAN+rVV10's energies, in HSE06's gap of 2.3 eV, has (+1/−1) at 1.12 eV. That puts (+1/−1) 1.18 eV below HSE06's conduction-band bottom.", "At a charge of +1, it has 1 Te at 1.73 Å. At a charge of −1, it has 4 Ba at 2.71 to 2.75 Å and 3 Te at 3.30 Å."]}, "run_times": {"this_property": ["Our DFT code, r²SCAN DFPT permittivity and Born charges with their ground state (12 atoms, 32 k-points, further k-points of its own for the field's response): 38 s on 16 vCPUs (AMD EPYC).", "Our DFT code, RPA@r²SCAN dielectric matrix at one q-point with its ground state (12 atoms, 1 k-point, 2,070 empty bands, 150 eV screening cutoff): 39 s on 16 vCPUs (AMD EPYC).", "Our DFT code, DD-RSH-CAM single point (12 atoms, 3×3×3 k-mesh): 4.0 min on 16 vCPUs (Intel Xeon).", "Our DFT code, DD-RSH-CAM's screened stand-in single point with band energies, 2 runs (12 atoms, 3×3×3 k-mesh): 4.1 min (bands at 1 k-point) and 4.6 min (bands at 4 k-points) on 16 vCPUs (AMD EPYC).", "Our DFT code, r²SCAN single point, 2 runs (12 atoms): 12 s (3×3×3 k-mesh) and 26 s (84 k-points) on 4 vCPUs (AMD EPYC).", "Our DFT code, r²SCAN single point with band energies, 2 runs (12 atoms, 3×3×3 k-mesh): 12 s (bands at 37 k-points) and 16 s (bands at 52 k-points) on 16 vCPUs (AMD EPYC).", "Our DFT code, r²SCAN single point with band energies (12 atoms, 3×3×3 k-mesh, bands at 10 k-points): 16 s on 4 vCPUs (AMD EPYC).", "Our DFT code, HSE06 single point with band energies, 2 runs (12 atoms, 3×3×3 k-mesh): 2.9 min (bands at 1 k-point) and 3.9 min (bands at 4 k-points) on 16 vCPUs (AMD EPYC).", "Our DFT code, r²SCAN single point with band energies (12 atoms, 36 k-points, bands at 4 k-points): 23 s on 4 vCPUs (AMD EPYC).", "Our DFT code, r²SCAN DFPT Γ-point phonons, permittivity and Born charges with their ground state (12 atoms, 32 k-points, further k-points of its own for the field's response): 67 s on 16 vCPUs (AMD EPYC).", "Our DFT code, r²SCAN DFPT Γ-point phonons with their ground state (12 atoms, 5×5×5 k-mesh): 1.8 min on 16 vCPUs (AMD EPYC).", "pydefect, finite-size charge corrections, 20 runs: 2 s each on 4 vCPUs, summing to 40 s.", "Its runs, timed or not, include those on the perfect crystal, and the semilocal search for the defect's structures."]}}